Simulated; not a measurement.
{"formula": "TiTaB", "space_group": "Cmcm", "property": "magnetic ground state among collinear orders", "method": {"name": "r²SCAN", "program": "dft", "known_error": "On metals with no moment on V to Ni or in an f shell in our tests, it told rightly whether a magnet has a net moment or is an antiferromagnet in 4 of 7, gave moments to 7 of 18 that have no magnetic order, and made weak magnets' moments several times too large. Its competing phases and elements may have used any of our builds. Put on one zero, their energies agreed within 0.13 meV per atom in nine of ten, but about one magnetic run in fifty ended in another state."}, "notes": ["The moments are spins alone, and a site's is that within a sphere whose radius is about 0.4 of its atom's shortest bond.", "The values with spin–orbit coupling rest on a further run, with no atom moved and the spins started along c. All the others leave it out.", "The polarisation is averaged over about 0.1 eV.", "r²SCAN can give a metal moments that are too large, or that the real one lacks, and can choose the wrong order."], "caution": "Some of these results are doubtful; see the notes after them.", "structure": {"cell": {"a": 3.272, "b": 15.566, "c": 3.133}, "sites": [["Ti", "4c", 0, 0.1963, 0.25], ["Ta", "4c", 0, 0.4168, 0.25], ["B", "4c", 0, 0.0324, 0.25]], "relaxed_in": "r²SCAN", "starting_structure": "a calculated one from the Alexandria database"}, "values": {"magnetic_order": "ferromagnetic", "kind_of_order_is_decided_in_this_method": false, "net_moment_μB_per_formula_unit": 0.92, "magnetisation_T": 0.27, "site_moments_μB": {"Ti": 0.59}, "spin_polarisation_at_fermi_level_percent": 8, "with_spin_orbit": {"sizes_of_spin_moments_μB": {"Ti": 0.56}, "net_spin_moment_μB_per_formula_unit": 0.88}, "without_it_on_the_same_k_points": {"sizes_of_spin_moments_μB": {"Ti": 0.57}, "net_spin_moment_μB_per_formula_unit": 0.88}, "list_of_orders": [{"order": "spins opposed in none of the Ti–Ti pairs at 2.82 Å and all at 6.31 Å", "energy_meV_per_magnetic_atom": -0.3}, {"order": "parallel spins", "energy_meV_per_magnetic_atom": 0}, {"order": "spins opposed in 1/4 of the Ti–Ti pairs at 2.82 Å and all at 6.31 Å (0.3 to 0.6 μB on Ti)", "energy_meV_per_magnetic_atom": 24}, {"order": "spins opposed in 1/4 of the Ti–Ti pairs at 2.82 Å and 3/4 at 6.31 Å (0.3 to 0.6 μB on Ti)", "energy_meV_per_magnetic_atom": 29}]}, "ground_state": {"method": "r²SCAN", "program": "dft", "energy_above_hull_meV_per_atom": 67}, "notes_on_the_results": {"notes": ["By their coarse meshes of k-points, the list's energies can be several meV off.", "The magnetic order is undecided, since the lowest states are too close to rank with confidence. One of them has opposed spins and no net moment, and the values are for another.", "This is the lowest state found from 11 collinear starts. The list's distances and energies, per Ti, are from rougher runs with fewer k-points, on the structure relaxed from parallel spins. With the two compared states relaxed and with the full k-points, the best other state lies 1.4 meV per Ti higher. The list leaves out further states, from +40 up."]}}